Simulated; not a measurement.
{"formula": "C16H10BrNO2", "space_group": "P-1", "property": "effective masses", "method": {"name": "r²SCAN+rVV10 without spin–orbit coupling or phonons, as the bare bands' conductivity masses, averaged over each edge's carriers at 300 K", "program": "The DFT code and BoltzTraP2 26.3.1"}, "notes": ["A carrier's mass is the harmonic mean over directions.", "The distance to the next band is the least at one k-point, among the states within 0.1 eV of the edge.", "A density-of-states mass gives the effective density of states at 300 K, and can lie under the conductivity mass where a band isn't parabolic.", "Values are capped at 50 mₑ. A heavier mass is only rough, and the interpolation's noise can make it far too light.", "Coordinates of k are in the reciprocal axes of the conventional cell.", "The remaining notes are on the crystal's structure and ground state.", "In a crystal of molecules, the gap in r²SCAN+rVV10 was typically 35 to 45% narrower than by G₀W₀ in our tests."], "structure": {"cell": {"a": 7.25, "b": 7.943, "c": 12.156, "alpha": 108.86, "beta": 93.82, "gamma": 101.99}, "sites": [["C", "2i", 0.0177, 0.0773, 0.3175], ["C", "2i", 0.0421, 0.2635, 0.7674], ["C", "2i", 0.0798, 0.8869, 0.5916], ["C", "2i", 0.1373, 0.1104, 0.8874], ["C", "2i", 0.1434, 0.401, 0.8802], ["C", "2i", 0.1859, 0.5899, 0.9155], ["C", "2i", 0.1952, 0.2066, 0.3178], ["C", "2i", 0.1974, 0.3101, 0.9529], ["C", "2i", 0.2122, 0.3958, 0.363], ["C", "2i", 0.2883, 0.6874, 0.0274], ["C", "2i", 0.2948, 0.4053, 0.0648], ["C", "2i", 0.3404, 0.5966, 0.101], ["C", "2i", 0.3529, 0.1418, 0.2791], ["C", "2i", 0.3852, 0.5173, 0.3724], ["C", "2i", 0.4574, 0.5479, 0.6646], ["C", "2i", 0.4746, 0.7361, 0.7122], ["H", "2i", 0.0314, 0.7681, 0.5128], ["H", "2i", 0.0886, 0.4474, 0.3884], ["H", "2i", 0.1417, 0.6607, 0.8596], ["H", "2i", 0.322, 0.4528, 0.6568], ["H", "2i", 0.3267, 0.8359, 0.0563], ["H", "2i", 0.3354, 0.3345, 0.1216], ["H", "2i", 0.341, 0.9954, 0.2457], ["H", "2i", 0.3531, 0.7884, 0.742], ["H", "2i", 0.3949, 0.6633, 0.4086], ["H", "2i", 0.4186, 0.6756, 0.188], ["O", "2i", 0.028, 0.7137, 0.3183], ["O", "2i", 0.1662, 0.9838, 0.9149], ["N", "2i", 0.0408, 0.0915, 0.7774], ["Br", "2i", 0.3078, 0.0411, 0.5833]], "relaxed_in": "r²SCAN+rVV10", "starting_structure": "a measured one from the Crystallography Open Database"}, "values": {"electron_mass_mₑ": 5.5, "electron_masses_by_direction_mₑ": {"at 2° from b": 2.0, "at 13° from a": 33, "at 9° from the normal to the ab plane": "over 50"}, "electron_density_of_states_mass_mₑ": 6.8, "effective_density_of_conduction_states_at_300_K_per_cm3": 4.5e+20, "conduction_bottom_at": "zone-boundary point k = (0.5, −0.5, 0.5)", "distance_to_the_next_conduction_band_eV": 0.12, "hole_mass_mₑ": 11, "hole_masses_by_direction_mₑ": {"at 9° from the normal to the bc plane": 5.7, "at 18° from b": 15, "at 18° from the normal to the ab plane": 40}, "hole_density_of_states_mass_mₑ": 9.9, "effective_density_of_valence_states_at_300_K_per_cm3": 7.8e+20, "valence_top_at": "zone-boundary point k = (0, 0, 0.5)", "distance_to_the_next_valence_band_eV": 0.0}, "ground_state": {"method": "r²SCAN+rVV10", "program": "dft", "energy_above_hull_meV_per_atom": 277, "magnetic_order": "none"}, "notes_on_the_results": {"notes": ["Electrons, whose edge lies at the zone-boundary point k = (0.5, −0.5, 0.5): 1.97 mₑ at 2° from b, 33.0 at 13° from a and 100 at 9° from the normal to the ab plane, with a harmonic mean of 5.47. Their density-of-states mass, with all bands and valleys, is 6.85 mₑ. At the edge's own wavevector, the next band lies 0.27 eV higher. Among the states within 0.1 eV of the edge, that vertical distance falls to about 0.12 eV.", "The remaining notes are on the crystal's structure and ground state.", "Its volume ends 8% smaller than in the measured structure from which it began. The calculation leaves out thermal and zero-point expansion.", "The crystal's relaxation began in space group P1 with 60 atoms in the primitive cell, and ended within 0.03 Å of the higher symmetry of space group P-1."], "on_the_method": {"known_error": "We have no test on crystals of molecules or on bands as narrow as its electrons' and holes', whose masses depend strongly on the functional, and whose real carriers often hop as small polarons."}}, "run_times": {"this_property": ["r²SCAN+rVV10 single point with band energies, 5 runs (60 atoms, 18 k-points): from 20 s (bands at 1 k-point) to 3.6 min (bands at 320 k-points) on 16 vCPUs, summing to 9.8 min.", "BoltzTraP2, band interpolation and Boltzmann transport (60 atoms, 4 bands, 304 irreducible k-points): 3 s on 4 vCPUs (AMD EPYC).", "Together these used 2.6 vCPU-hours."]}}